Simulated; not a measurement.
{"formula": "CrMnFeAl", "space_group": "R3m", "property": "relaxed structure and formation energy", "method": {"name": "r²SCAN", "program": "dft", "known_error": "On magnetic metals in our tests, it missed measured formation enthalpies by 0.08 eV per atom and volumes by 2% on average. Its competing phases and elements may have used any of our builds. Put on one zero, their energies agreed within 0.13 meV per atom in nine of ten, but about one magnetic run in fifty ended in another state."}, "notes": ["A learned potential took the relaxation's first steps, and DFT finished it. No distortion of lower symmetry was looked for, except any that an order of spins or orbitals brings, so the crystal may be unstable against one.", "The hull is built from a list of measured and predicted phases of these elements, in the same method. Most of those were relaxed by a learned potential and then loosely by DFT, which in a few left the potential's cell as it was.", "In our tests the cohesive energies of 22 transition metals missed by 0.4 eV per atom on average, and a compound carries its elements' errors in proportion.", "The states at the Fermi level are averaged over about 0.1 eV.", "Our list of phases has no other structure of this formula, so none was compared.", "r²SCAN puts the magnetic metals Cr, Fe and Co too low in energy beside many of their compounds, so one that has been made can seem unstable, most of all where that element is among its competing phases. In our tests, the formation energies of CoSb, Co₂P, Zr₂Co, HfCo₂, FeGe, FeSi and Cr₃Si lay about 0.1 to 0.2 eV per atom above measured ones, but those of Pt's alloys with Cr or Fe (CrPt₃, FePt, FePt₃ and Fe₃Pt) lay about as far below.", "r²SCAN can give a metal moments that are too large, or that the real one lacks, and can choose the wrong order."], "caution": "Some of these results are doubtful; see the notes after them.", "structure": {"cell": {"a": 4.186, "c": 10.203}, "sites": [["Cr", "3a", 0, 0, 0], ["Mn", "3a", 0, 0, 0.2636], ["Fe", "3a", 0, 0, 0.7729], ["Al", "3a", 0, 0, 0.5136]], "relaxed_in": "r²SCAN", "before_relaxation": {"source": "a calculated one from the Open Quantum Materials Database", "space_group": "F-43m", "cell": {"a": 5.648}, "sites": [["Cr", "4a", 0, 0, 0], ["Mn", "4c", 0.25, 0.25, 0.25], ["Fe", "4d", 0.75, 0.75, 0.75], ["Al", "4b", 0.5, 0.5, 0.5]]}}, "values": {"formation_energy_eV_per_atom": -0.015, "energy_above_hull_meV_per_atom": 160, "cohesive_energy_eV_per_atom": 3.76, "band_gap_eV": 0.0, "states_at_fermi_level_per_eV_per_atom": 0.48, "unenhanced_sommerfeld_coefficient_mJ_per_K2_per_mol_of_atoms": 1.13, "density_g_per_cm3": 6.11, "volume_Å3_per_atom": 12.9, "magnetic_order": "antiferromagnetic", "kind_of_order_is_decided_in_this_method": true, "net_moment_μB_per_formula_unit": 0.0, "dimensions_of_bonding": 3, "is_polar": true, "nearest_neighbours_Å": {"Cr–Fe": 2.32, "Cr–Mn": 2.52, "Fe–Al": 2.53}, "neighbours": {"Cr": "4 Fe (1 at 2.32 and 3 at 2.65 Å), 4 Mn (3 at 2.52 and 1 at 2.69 Å) and 3 Al at 2.88 Å", "Mn": "4 Cr (3 at 2.52 and 1 at 2.69 Å), 4 Al (1 at 2.55 and 3 at 2.56 Å) and 6 Fe (3 at 2.90 and 3 at 3.01 Å)", "Fe": "4 Cr (1 at 2.32 and 3 at 2.65 Å), 4 Al (3 at 2.53 and 1 at 2.65 Å) and 6 Mn (3 at 2.90 and 3 at 3.01 Å)", "Al": "4 Fe (3 at 2.53 and 1 at 2.65 Å), 4 Mn (1 at 2.55 and 3 at 2.56 Å) and 3 Cr at 2.88 Å"}, "lowest_mixture_of_other_formulas": [{"formula": "Fe3Al", "space_group": "R-3m", "share_of_atoms": 0.333, "formation_energy_eV_per_atom": -0.188, "structure_is_from": "our own calculations"}, {"formula": "Mn2CrAl", "space_group": "Fm-3m", "share_of_atoms": 0.333, "formation_energy_eV_per_atom": -0.176, "structure_is_from": "the Materials Project"}, {"formula": "MnAl", "space_group": "P4/mmm", "share_of_atoms": 0.167, "formation_energy_eV_per_atom": -0.324, "structure_is_from": "the Materials Project"}, {"formula": "Cr", "share_of_atoms": 0.167}], "energy_above_that_mixture_meV_per_atom": 160}, "notes_on_the_results": {"notes": ["The crystal's relaxation began in space group F-43m with 4 atoms in the primitive cell, and didn't keep that symmetry.", "The formation energy is relative to antiferromagnetic bcc Cr, antiferromagnetic δ-Mn (lower in r²SCAN than its usual form), ferromagnetic bcc Fe and fcc Al.", "Against the structure on which the magnetic orders were first compared, the lowest one's relaxation strains the crystal by up to 1.5% and shifts atoms by up to 0.13 Å."]}, "run_times": {"relaxation_and_ground_state": ["The learned potential PET-OMat, first guess at the structure, which DFT may not use (4 atoms): 10 s on 4 vCPUs (AMD EPYC).", "r²SCAN single point, 4 runs (spin-polarised): from 12 s (4 atoms, 6×6×6 k-mesh) to 2.0 min (8 atoms, 864 k-points) on 4 vCPUs (AMD EPYC), summing to 3.8 min.", "r²SCAN relaxation (4 atoms, 9×9×9 k-mesh, spin-polarised, 7 steps): 69 s on 4 vCPUs (AMD EPYC).", "r²SCAN relaxation (8 atoms, 392 k-points, spin-polarised, 8 steps): 94 s on 16 vCPUs (AMD EPYC).", "r²SCAN single point, 19 runs: from 6 s (4 atoms, 1,024 k-points, light settings) to 42 s (8 atoms, 512 k-points, spin-polarised, light settings) on 4 vCPUs (AMD EPYC), summing to 4.8 min.", "r²SCAN relaxation, 6 runs (spin-polarised): from 12 s (8 atoms, 392 k-points, 2 steps) to 30 s (8 atoms, 500 k-points, 11 steps) on 16 vCPUs, summing to 1.8 min.", "r²SCAN single point with band energies (8 atoms, 864 k-points, bands at 213 k-points, spin-polarised): 17 s on 16 vCPUs (AMD EPYC).", "Together these used 98 vCPU-minutes."]}}